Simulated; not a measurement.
{"formula": "K2Hg(CN)4", "space_group": "Fd-3m", "property": "the elastic constants, and the bulk, shear and Young's moduli", "method": {"name": "small strains, starting from the crystal as relaxed in r²SCAN+D3", "program": "our DFT code", "run_in": "r²SCAN+D3", "as_run": ["Our DFT code strained the relaxed crystal, in r²SCAN+D3."], "in_general": "The cell is strained slightly along each independent direction, its atoms are relaxed, and the elastic constants are read from the stresses, in the ground state's own method and magnetic order. The moduli are Hill's means for a dense polycrystal at 0 K. They say how a perfect crystal gives at first, and nothing of when it yields or breaks. Our DFT code, VASP or ABINIT gives the forces and stresses, and our own scripts fit the constants to them. Outside our DFT code they also relax the atoms, and they correct VASP's stress for its cutoff."}, "notes": ["Our DFT code strained the relaxed crystal, in r²SCAN+D3."], "values": {"bulk_modulus_in_GPa": 18, "shear_modulus_in_GPa": 2, "Young's_modulus_in_GPa": 6}, "structure": {"origin_choice": 2, "cell": {"a": 12.742}, "sites": [["K", "16c", 0, 0, 0], ["Hg", "8b", 0.375, 0.375, 0.375], ["C", "32e", 0.2761, 0.2761, 0.2761], ["N", "32e", 0.2235, 0.2235, 0.2235]], "relaxed_in": "r²SCAN+D3", "starting_structure": "a calculated one from the Materials Project"}, "notes_on_the_results": {"notes": ["Elastic constants in GPa (atoms relaxed under strains of about 1%): C₁₁ = 22.8, C₁₂ = 15.9, C₄₄ = 1.7.", "A polycrystal, by Hill's mean: bulk modulus 18.2 GPa, shear modulus 2.2 GPa, Young's modulus 6.5 GPa, Poisson's ratio 0.44."]}, "run_times": {"this_calculation": ["Our DFT code, r²SCAN+D3 relaxation in a fixed cell for the elastic constants, 3 runs (22 atoms, 4×4×4 k-mesh): from 9 s (1 step) to 13 s (5 steps) on 16 vCPUs, summing to 34 s."]}}